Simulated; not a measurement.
{"formula": "KIrH2Cl8", "space_group": "P-1", "property": "magnetic ordering temperature, exchange couplings and magnons", "method": {"name": "r²SCAN+rVV10 fit to collinear orders' energies, with a classical Monte Carlo", "program": "The DFT code and UppASD 6.0.2", "known_error": "On insulators in our tests, it came within a quarter of the measured ordering temperature for 8 of 17, and was mostly too high."}, "notes": ["The couplings are from the energies of collinear orders, with the relaxed crystal held. 14 runs were made, in cells of up to 24 atoms. The k-meshes have 40 to 48 points.", "The magnons are from linear spin-wave theory without anisotropy.", "The Curie–Weiss temperature is much rougher than an ordering temperature, and can have the wrong sign where couplings compete.", "A coupling's neighbours are the number of such pairs that an atom of its first site has, on average.", "With the same couplings, quantum spins S would have mean-field and Curie–Weiss temperatures (S + 1)/S times as large as these classical ones.", "The values leave out spin–orbit coupling.", "The remaining notes are on the crystal's structure and ground state.", "Without a U, the gap in r²SCAN+rVV10 of a compound with moments on an open d shell can be several times too narrow.", "The magnetic orders were compared without spin–orbit coupling, which is strong on Ir, and can change which is lowest.", "r²SCAN+rVV10 can choose the wrong magnetic order, or give one to a crystal that really has none."], "caution": "The crystal's structure or ground state is in some doubt; see the notes after the results.", "structure": {"cell": {"a": 5.903, "b": 6.157, "c": 7.777, "alpha": 73.21, "beta": 80.48, "gamma": 82.06}, "sites": [["K", "1a", 0, 0, 0], ["Ir", "1g", 0, 0.5, 0.5], ["H", "2i", 0.3815, 0.1721, 0.2818], ["Cl", "2i", 0.0991, 0.5302, 0.7672], ["Cl", "2i", 0.3242, 0.6608, 0.3454], ["Cl", "2i", 0.202, 0.1401, 0.5523], ["Cl", "2i", 0.4528, 0.2124, 0.1081]], "relaxed_in": "r²SCAN+rVV10", "starting_structure": "a calculated one from the Alexandria database"}, "values": {"neel_temperature_K": 42, "mean_field_temperature_K": 96, "curie_weiss_temperature_K": -90, "model_keeps_the_order": true, "magnon_bandwidth_meV": 26, "fastest_magnon_speed_km_per_s": 21, "slowest_magnon_speed_km_per_s": 4.3, "mean_spins_with_what_they_induce_μB": {"Ir": 2.0}, "chief_couplings": [{"pair": "Ir–Ir", "distance_Å": 5.9, "neighbours": 2, "spins": "opposed", "J_meV": -10.7}, {"pair": "Ir–Ir", "distance_Å": 6.16, "neighbours": 2, "spins": "parallel", "J_meV": 0.39}, {"pair": "Ir–Ir", "distance_Å": 7.78, "neighbours": 2, "spins": "opposed", "J_meV": -0.32}, {"pair": "Ir–Ir", "distance_Å": 7.92, "neighbours": 2, "spins": "opposed", "J_meV": -1.0}]}, "ground_state": {"method": "r²SCAN+rVV10", "program": "dft", "energy_above_hull_meV_per_atom": 18, "magnetic_order": "antiferromagnetic"}, "notes_on_the_results": {"notes": ["They are fitted to E = −Σ J e·e over pairs of unit vectors, so a positive J favours parallel spins. There are 6 couplings, out to 9.0 Å, which take in those of longer bonds. Of the couplings, 2 are too small to tell from none, and taken as none. The fit misses the energies by 0.19 meV per spin, where those energies span 24 meV per spin.", "All of one atom's couplings add up to: Ir +24.9 meV. In such a sum each counts as positive where it favours this order. In the model, parallel spins lie 24 meV per spin above this order, with the structure held.", "In the model this order is stable against every small turn, so no spiral, canting or other order lies lower.", "The remaining notes are on the crystal's structure and ground state.", "The crystal's relaxation moved far from the starting structure.", "The crystal's strongest bonds, judged by their lengths, formed chains before its relaxation, and now form a three-dimensional network.", "By the formula's charges, its Ir has four 5d electrons, and in an octahedron spin–orbit coupling usually leaves such an ion with no moment (J = 0). So the real crystal may well have no moments on Ir, and no order of them. In our tests K₂OsBr₆ and Ba₂YIrO₆ kept their moments even with the coupling, though both are really non-magnetic (Warzanowski et al., doi:10.1103/PhysRevB.108.125120, 2023; and Hammerath et al., arXiv:1707.06027, 2017)."]}, "run_times": {"this_property": ["r²SCAN+rVV10 single point, 14 runs (24 atoms, spin-polarised): from 15 s (40 k-points) to 34 s (48 k-points) on 16 vCPUs (Intel Xeon), summing to 5.6 min.", "UppASD, classical Heisenberg Monte Carlo temperature scan with the model's ground state and spin waves (2 spins and 8 couplings per cell, supercells of some thousands of spins): 18 s on 16 vCPUs (AMD EPYC).", "Together these used 94 vCPU-minutes."]}}